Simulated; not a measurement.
{"formula": "CaEu2MoO6", "space_group": "P2_1/c", "property": "Mössbauer parameters", "of": {"nucleus": "151Eu"}, "method": {"name": "r²SCAN", "program": "dft", "known_error": "In our tests its isomer shifts missed 26 measured ones by 1.3 mm/s on average, of a range of 14."}, "notes": ["The parameters are for atoms at rest. Velocities are for the γ ray of 21.54 keV. The coupling is eQVzz, for the ground level's tabulated quadrupole moment Q of +903 mb (Stone, IAEA, INDC(NDS)-0833, 2021).", "The isomer shift is against EuF₃, from the density at the nucleus by a straight line that is fitted to the measured shifts of 26 sites. It spreads the shifts of Eu(II) about half as widely again as they are measured. For Eu(III) it has held only in oxides and a fluoride. Beside Cl and Br, r²SCAN left that ion partly divalent, and its shift 4 mm/s too low. We haven't compared this nucleus's calculated couplings with measured ones.", "Spin–orbit coupling is left out, which can move the gradients at and beside Eu. In our tests it moved some heavy elements' by next to nothing, and Bi's in Bi₂Se₃ by over half.", "The gradients are those of the magnetic state, whose order, uneven filling of the orbitals or slight distortion can give a site a gradient or an asymmetry that the structure's symmetry forbids.", "In a metal, Eu that is really trivalent or of intermediate valence can come out too nearly divalent, with a shift that is several mm/s too low.", "The remaining notes are on the crystal's structure and ground state.", "r²SCAN can make the volume of a compound of divalent Eu 5% too small.", "r²SCAN can give a metal moments that are too large, or that the real one lacks, and can choose the wrong order."], "caution": "The crystal's structure or ground state is in some doubt; see the notes after the results.", "structure": {"cell": {"a": 5.641, "b": 5.881, "c": 9.859, "beta": 124.76}, "sites": [["Ca", "2a", 0, 0, 0], ["Eu", "4e", 0.2652, 0.0589, 0.7487], ["Mo", "2d", 0.5, 0, 0.5], ["O", "4e", 0.1652, 0.0401, 0.2714], ["O", "4e", 0.2681, 0.6804, 0.0497], ["O", "4e", 0.3878, 0.2235, 0.0622]], "relaxed_in": "r²SCAN", "starting_structure": "a guess, made by putting other elements into another crystal's structure, and relaxing or resizing it with learned potentials"}, "values": {"sites": {"Eu": {"isomer_shift_mm_per_s": -8.3, "quadrupole_coupling_mm_per_s": null}}}, "ground_state": {"method": "r²SCAN", "program": "dft", "energy_above_hull_meV_per_atom": 0, "magnetic_order": "ferromagnetic"}, "notes_on_the_results": {"notes": ["At Eu the calculation gives a quadrupole coupling eQVzz of −12.76 mm/s, from Vzz = −10.2 at 66° to its shortest bond (to O) and η = 0.66, with Vzz in 10²¹ V/m².", "No quadrupole coupling is given as a value, since the f shell isn't half full, and this calculation can't be relied on for which of its orbitals are filled.", "No hyperfine field is given, since in our tests at Eu and Gd its contact part was 3 to 8 times the whole measured field.", "The remaining notes are on the crystal's structure and ground state.", "r²SCAN puts europium's filled 4f states too high, which often closes a gap, and then makes its magnetic order unreliable. In that functional the crystal's electrons nearly fill whole bands, so the real one may well be a semiconductor."]}, "run_times": {"this_property": ["r²SCAN single point with electric field gradients, 2 runs (20 atoms, spin-polarised): 56 s (350 k-points) and 1.7 min (672 k-points) on 16 vCPUs (AMD EPYC)."]}}